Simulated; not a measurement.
{"formula": "Ag3SiF7", "space_group": "Cm", "property": "electric field gradients and quadrupole couplings", "method": {"name": "r²SCAN", "program": "dft", "known_error": "In our tests on 74 crystals, 83 quadrupole couplings of various elements lay typically 10% from the measured ones, and within 25% four times in five, though small ones can be far off."}, "notes": ["The gradients are for atoms at rest. Vzz is the tensor's principal value of largest size. A site's number counts its element's sites in the structure's order.", "The remaining notes are on the crystal's structure and ground state.", "r²SCAN puts Cu's and Ag's filled d levels too high, so such a compound's gap is typically 1 to 2 eV too narrow, and can close."], "caution": "Some of these results are doubtful; see the notes after them.", "values": {"sites": {"Ag1": {"Vzz_1e21_V_per_m2": -3.47, "asymmetry": 0.43, "Vzz_axis": "at 23° to its shortest bond (to F)"}, "Ag2": {"Vzz_1e21_V_per_m2": 9.6, "asymmetry": 0.79, "Vzz_axis": "at 89° to its shortest bond (to F)"}, "Si": {"Vzz_1e21_V_per_m2": 0.39, "asymmetry": 0.45}, "F1": {"Vzz_1e21_V_per_m2": -5.05, "asymmetry": 0.81}, "F2": {"Vzz_1e21_V_per_m2": 10.3, "asymmetry": 0.05}, "F3": {"Vzz_1e21_V_per_m2": 11.1, "asymmetry": 0.1}, "F4": {"Vzz_1e21_V_per_m2": 10.9, "asymmetry": 0.42}, "F5": {"Vzz_1e21_V_per_m2": 11.8, "asymmetry": 0.23}}}, "structure": {"cell": {"a": 7.152, "b": 7.198, "c": 5.945, "beta": 111.52}, "sites": [["Ag", "2a", 0, 0, 0], ["Ag", "4b", 0.0599, 0.2254, 0.4437], ["Si", "2a", 0.5027, 0, 0.9668], ["F", "2a", -0.0767, 0, 0.5881], ["F", "2a", 0.3993, 0, 0.1877], ["F", "2a", 0.6093, 0, 0.7573], ["F", "4b", 0.168, 0.3337, 0.1284], ["F", "4b", 0.3427, 0.1677, 0.8193]], "relaxed_in": "r²SCAN", "starting_structure": "a calculated one from the Alexandria database"}, "ground_state": {"method": "r²SCAN", "program": "dft", "energy_above_hull_meV_per_atom": 26, "magnetic_order": "none"}, "notes_on_the_results": {"notes": ["By Löwdin's projections, Ag1's d orbitals hold 9.96 electrons, and dxy + dx²−y² − (dxz + dyz)/2 − dz² is +0.02, with z along the axis of Vzz; Ag2's d orbitals hold 9.92 electrons, and dxy + dx²−y² − (dxz + dyz)/2 − dz² is +0.02, with z along the axis of Vzz. These counts move charge from anions to cations, so they compare only between sites with like neighbours, and to about 0.03 electron. A positive imbalance makes Vzz more positive, but uneven p orbitals, which aren't counted, often outweigh it.", "Where the asymmetry is near 1, Vzz's sign and axis say little.", "The remaining notes are on the crystal's structure and ground state.", "The crystal's relaxation moved far from the starting structure."]}, "run_times": {"this_property": ["r²SCAN single point with electric field gradients (11 atoms, 288 k-points): 20 s on 4 vCPUs (AMD EPYC).", "r²SCAN single point (11 atoms, 288 k-points): 25 s on 4 vCPUs (AMD EPYC).", "Together these used 3.0 vCPU-minutes."]}}